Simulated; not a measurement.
{"formula": "TiPdZn6", "space_group": "Amm2", "property": "Bader charges", "method": {"name": "r²SCAN, with Bader's analysis of the density", "program": "our DFT code", "known_error": "In our tests on over 100 crystals, our DFT code's and VASP's mean charges of an element differed by 0.01 e in the median, and by about 0.3 e at most, in perchlorates, where our DFT code's match a calculation with all the electrons."}, "notes": ["Sites are numbered by element in the order of the structure's list, and are given only where an element's atoms differ by 0.05 e or more.", "A Bader charge is not an oxidation state: in a salt it's usually smaller, and in an alloy it also counts how the atoms share the space.", "Our own script averages the atoms' charges, and gives any maximum of the density on a bond between two like atoms of a non-metal or metalloid to those atoms.", "Electrons between the atoms, as in an electride, count as an atom's unless the density has a maximum there.", "The remaining notes are on the crystal's structure and ground state.", "r²SCAN can give a metal moments that are too large, or that the real one lacks, and can choose the wrong order."], "caution": "The crystal's structure or ground state is in some doubt; see the notes after the results.", "values": {"mean_charges_e": {"Ti": 1.2, "Pd": -0.55, "Zn": -0.11}, "charges_of_unlike_sites_e": {"Zn1": -0.04, "Zn2": -0.14, "Zn3": -0.12, "Zn4": -0.12}, "mean_basin_volumes_Å3": {"Ti": 11.2, "Pd": 18.0, "Zn": 14.2}}, "structure": {"cell": {"a": 4.232, "b": 5.889, "c": 9.203}, "sites": [["Ti", "2a", 0, 0, 0], ["Pd", "2b", 0.5, 0, 0.2806], ["Zn", "2a", 0, 0, 0.4684], ["Zn", "2b", 0.5, 0, 0.8146], ["Zn", "4d", 0, 0.2245, 0.7321], ["Zn", "4e", 0.5, 0.2289, 0.5462]], "relaxed_in": "r²SCAN", "starting_structure": "a calculated one from the Alexandria database"}, "ground_state": {"method": "r²SCAN", "program": "our DFT code", "energy_above_hull_meV_per_atom": 80, "magnetic_order": "antiferromagnetic"}, "notes_on_the_results": {"notes": ["The remaining notes are on the crystal's structure and ground state.", "Another structure of this formula, one from Alexandria in space group P4/mmm, lies 70 meV per atom below the crystal."]}, "run_times": {"this_property": ["Our DFT code, r²SCAN single point with Bader charges (16 atoms, 384 k-points, spin-polarised): 2.4 min on 16 vCPUs (Intel Xeon)."]}}